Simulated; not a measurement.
{"formula": "CdIn2O4", "space_group": "Fd-3m", "property": "the band gap as a Kohn–Sham gap plus an explicit derivative discontinuity", "method": {"name": "the GLLB-SC potential, starting from the crystal as relaxed in r²SCAN", "program": "GPAW 26.7.0", "run_in": "GLLB-SC", "in_general": "Kuisma and colleagues' potential (2010) models exact exchange, and jumps when an electron is added. It runs self-consistently on the ground state's structure, in any antiferromagnetic order, without spin–orbit coupling. Against measured gaps (Tran and Blaha's list, 2017), at measured cells, ours err by 0.35 eV without bias for 29 common s–p semiconductors. They average 0.8 eV too high for 19 wide-gap insulators, and 0.9 too low for four copper(I) compounds. GPAW gives the levels and the discontinuity, and our own scripts find the band edges. Any check in JDFTx uses pseudopotentials from an atomic solver of our own, since it can't read GPAW's files.", "caveats": ["It is calculated as a normal spinel, with all the Cd on the tetrahedral sites. Real samples can be partly inverted."]}, "values": {"band_gap_in_GLLB-SC_in_eV": 2.8, "excess_of_the_least_direct_gap_over_the_band_gap_in_GLLB-SC_in_eV": 0.06}, "structure": {"origin_choice": 2, "cell": {"a": 9.201}, "sites": [["Cd", "8a", 0.125, 0.125, 0.125], ["In", "16d", 0.5, 0.5, 0.5], ["O", "32e", 0.2631, 0.2631, 0.2631]], "relaxed_in": "r²SCAN", "starting_structure": "a measured one from the Crystallography Open Database"}, "notes_on_the_results": {"notes": ["Band gap in GLLB-SC, by GPAW, on the structure that r²SCAN gave: 2.80 eV, indirect, from L to Γ. The least direct gap is 2.86 eV, at Γ.", "The Kohn–Sham levels lie 1.91 eV apart, and the derivative discontinuity raises the empty ones by 0.88 eV.", "Band gap in r²SCAN itself, by our DFT code in the ground state: 1.57 eV, indirect, from L to Γ."]}, "run_times": {"this_calculation": ["GPAW, GLLB-SC ground state and band-edge search (14 atoms, 4×4×4 k-mesh): 3.2 min on 16 vCPUs (Intel Xeon)."]}}